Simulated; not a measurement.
{"formula": "ScMg2Ni", "space_group": "I4/mmm", "property": "optical response and colour of a metal", "method": {"name": "r²SCAN", "program": "dft", "known_error": "In our tests on 21 metals, its reflectance near 633 nm missed the measured one by 4 percentage points in the median, but by 19 to 28 in copper, TiN and AuAl₂, and in an earlier test by 38 in VN."}, "notes": ["The spectrum is that of independent particles, without local fields or spin–orbit coupling. The free electrons' damping isn't calculated, but taken as 0.1 eV. The transitions between bands are smeared by 0.1 eV, and their lifetimes, which would smooth peaks and dips, are left out.", "A reflectance is a flat surface's at normal incidence, and the colour is that of its mirror reflection in daylight. They and ε are means over polarisations. The film is free-standing and has that mean ε, and the sunlight is AM1.5G. The sphere is far smaller than the wavelength, and a value for a range is a mean over photon energy. The dip is the lowest clear local minimum from 390 to 750 nm, and its place is only rough.", "The lowest plasmon is taken as the first energy at which ε₁ rises through zero with an ε₂ under 2, or under 5 if that zero is sharp. The strongest peak of energy loss can lie far higher. Over 8 eV ε₁ often grazes zero, so the plasmon can be many eV wide, and another zero could have counted. Its energy hasn't been tested against measurement."], "values": {"unscreened_plasma_energy_of_free_electrons_eV": 4.88, "least_unscreened_plasma_energy_over_polarisations_eV": 4.41, "polarisation_of_plasmon_and_onset": "across c", "lowest_plasmon_eV": 12.94, "interband_onset_eV": null, "reflectance_percent": {"450 nm": 51, "550 nm": 52, "633 nm": 52, "650 nm": 53}, "permittivity_at_633_nm": {"ε1": -3.6, "ε2": 12}, "dip_in_reflectance": {"wavelength_nm": 420, "reflectance_percent": 49}, "interband_ε2": {"0.5 eV": 124, "0.75 eV": 46, "1 eV": 18, "1.25 eV": 10, "1.5 eV": 9.1, "2 eV": 12, "3 eV": 12, "5 eV": 5.4}, "plasmonic_quality_−ε1/ε2_at_633_nm": 0.3, "colour_CIELAB": {"L*": 77, "a*": 0, "b*": 1, "C*": 1}, "sunlight_absorbed_by_an_opaque_piece_percent": 34, "daylight_through_a_10_nm_film_percent": 33, "width_of_hyperbolic_range_eV": 0.0, "absorption_of_a_small_sphere_in_water_um2_per_um3": {"400 to 700 nm": 22, "700 to 1350 nm": 6.8}, "mean_interband_ε2_from_800_to_2500_nm": 32}, "structure": {"cell": {"a": 4.456, "c": 15.136}, "sites": [["Sc", "4e", 0, 0, 0.157], ["Mg", "4c", 0, 0.5, 0], ["Mg", "4e", 0, 0, 0.3529], ["Ni", "4d", 0, 0.5, 0.25]], "relaxed_in": "r²SCAN", "starting_structure": "a calculated one from the Alexandria database"}, "ground_state": {"method": "r²SCAN", "program": "dft", "energy_above_hull_meV_per_atom": 48, "magnetic_order": "none"}, "notes_on_the_results": {"notes": ["The free electrons' plasma energy is 4.88 eV (5.1 across c and 4.4 along c). The plasmon is given for light polarised across c, where the crystal conducts best. With the transitions between bands, the lowest plasmon lies at 12.94 eV, where that polarisation's ε₁ rises through zero and ε₂, with the free electrons' part, is 0.32.", "Up to 8 eV, the mean ε₂ of the transitions between bands has a local peak of 13 at 2.2 eV. For light polarised across c, the ε₂ of the transitions between bands is already over 1 at 0.3 eV, the lowest energy that is looked at, so no onset is given. A clear window, in which it stays under 1 just above the plasmon, is looked for only where the plasmon lies under 5 eV.", "The absorption of a small sphere of it in water has no strong, clear peak between 0.5 and 5 eV, but rises to 100 μm² per μm³ by 5 eV. The sphere's plasmon needs ε₁ near −3.5 and a small ε₂."]}, "run_times": {"this_property": ["r²SCAN single point with independent-particle optics (8 atoms, 400 k-points, 65 empty bands, k·p interpolation between the k-points): 7.9 min on 4 vCPUs (AMD EPYC)."]}}